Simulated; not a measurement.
{"formula": "Ca2CrWO6", "space_group": "P-1", "property": "magnetic ground state among collinear orders", "method": {"name": "r²SCAN+U (U = 1 eV on Cr and 3 eV on W)", "program": "dft", "known_error": "On oxides and halides with a U in our tests, it told rightly whether a magnet has a net moment or is an antiferromagnet in 158 of 184, missed measured ordered moments by 0.3 μB on average, and gave an order to 10 of 11 that really have none. Its competing phases and elements may have used any of our builds. Put on one zero, their energies agreed within 0.13 meV per atom in nine of ten, but about one magnetic run in fifty ended in another state."}, "notes": ["The moments are spins alone, and a site's is that within a sphere whose radius is about 0.4 of its atom's shortest bond. That holds only a third to three quarters of a 4d or 5d ion's spin.", "A label such as W1 counts that element's sites, in the structure's order.", "The values with spin–orbit coupling rest on a further run, with no atom moved and the spins started along c. All the others leave it out.", "The gap in r²SCAN+U may be too narrow, but a U on Mo or W can also open a gap in a crystal that is really a metal.", "The magnetic orders were compared without spin–orbit coupling, which is strong on W, and can change which is lowest.", "With a U, an order of the d orbitals can distort a crystal far more than it really does."], "caution": "Some of these results are doubtful; see the notes after them.", "values": {"magnetic_order": "ferrimagnetic", "kind_of_order_is_decided_in_this_method": false, "net_moment_μB_per_formula_unit": 2.0, "magnetisation_T": 0.2, "site_moments_μB": {"Cr": 2.33, "W1": -0.4, "W2": -0.39}, "with_spin_orbit": {"sizes_of_spin_moments_μB": {"Cr": 2.33, "W": 0.38}, "net_spin_moment_μB_per_formula_unit": 2.03}, "without_it_on_the_same_k_points": {"sizes_of_spin_moments_μB": {"Cr": 2.33, "W": 0.4}, "net_spin_moment_μB_per_formula_unit": 2.0}, "list_of_orders": [{"order": "spins opposed in 2/3 of the Cr–W pairs at 3.86 Å, none of the Cr–Cr pairs at 5.42 Å and all at 5.44 Å", "energy_meV_per_magnetic_atom": -15.8}, {"order": "spins opposed in 1/3 of the Cr–W pairs at 3.86 Å, all of the Cr–Cr pairs at 5.42 Å and half at 5.44 Å", "energy_meV_per_magnetic_atom": -12.1}, {"order": "the ground state's order (spins opposed in all of the Cr–W pairs at 3.86 Å, none of the Cr–Cr pairs at 5.42 Å and none at 5.44 Å)", "energy_meV_per_magnetic_atom": -10.3}, {"order": "parallel spins", "energy_meV_per_magnetic_atom": 0}]}, "structure": {"cell": {"a": 5.404, "b": 5.457, "c": 9.398, "alpha": 73.98, "beta": 73.62, "gamma": 60.7}, "sites": [["Ca", "2i", 0.1362, 0.1078, 0.6232], ["Ca", "2i", 0.3539, 0.3874, 0.8763], ["Cr", "2i", 0.2521, 0.2478, 0.2494], ["W", "1a", 0, 0, 0], ["W", "1h", 0.5, 0.5, 0.5], ["O", "2i", 0.1083, 0.5969, 0.1005], ["O", "2i", 0.1446, 0.6537, 0.6514], ["O", "2i", 0.2238, 0.0325, 0.1242], ["O", "2i", 0.2914, 0.4652, 0.3787], ["O", "2i", 0.337, 0.8576, 0.8506], ["O", "2i", 0.4018, 0.9022, 0.3994]], "relaxed_in": "r²SCAN+U (U = 1 eV on Cr and 3 eV on W)", "starting_structure": "a calculated one from the Alexandria database"}, "ground_state": {"method": "r²SCAN+U", "program": "dft", "energy_above_hull_meV_per_atom": 41}, "notes_on_the_results": {"notes": ["By their coarse meshes of k-points, the list's energies can be several meV off.", "The crystal's relaxation began in space group C2/m with 10 atoms in the primitive cell, and didn't keep that symmetry.", "Another structure of this formula, one from the Materials Project in space group P2_1/c, lies 16 meV per atom below the crystal.", "The lowest calculated mixture of competing phases rests on the fitted energy of W, with which that metal's compounds are usually off by 0.1 eV for each of its atoms, and seldom by over 0.3. Alloys and other metal-rich compounds of W are left out in r²SCAN+U, and one of them might lower the mixture.", "The magnetic order is undecided, since the order that was lowest in rougher runs has no final run on this structure. The values are for the lowest that has one. Spins are opposed in all of the Cr–W1 pairs at 3.81 Å and in all of the Cr–W2 pairs at 3.82 Å. The pairs that O bridges at over 140° are Cr–O–W at 3.81 to 3.90 Å (150 to 159°), all opposed.", "This is the lowest state found from 16 collinear starts. The list's distances and energies, per Cr or W atom, are from rougher runs with fewer k-points, on the structure to which parallel spins first relaxed. With the two compared states relaxed and with the full k-points, this state lies 27 meV per Cr or W atom below parallel spins. The order that is lowest in the list ends 17.4 meV per Cr or W atom above this one. It seems to lack the change of structure that this one has. So that difference may be no coupling of the spins, and the pattern of the opposed spins is in doubt. The list leaves out further states, from −9.8 up.", "This order ends lower than in the list, after a relaxation that strains the crystal by up to 1.5% and shifts atoms by up to 0.08 Å.", "Parallel spins gain 9.7 meV per Cr or W atom by a distortion that changes the crystal's symmetry, to which an opposed order led, and the comparison allows for that.", "The electrons with a U may settle in several states, and this is the lowest that a search found in this cell. The orbitals with a U have less symmetry than the starting structure, and the atoms were free to follow."]}}